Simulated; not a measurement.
{"formula": "MgRhIn2", "space_group": "Cmcm", "property": "optical response and colour of a metal", "method": {"name": "r²SCAN", "program": "dft", "known_error": "In our tests on 21 metals, its reflectance near 633 nm missed the measured one by 4 percentage points in the median, but by 19 to 28 in copper, TiN and AuAl₂, and in an earlier test by 38 in VN."}, "notes": ["The spectrum is that of independent particles, without local fields or spin–orbit coupling. The free electrons' damping isn't calculated, but taken as 0.1 eV. The transitions between bands are smeared by 0.1 eV, and their lifetimes, which would smooth peaks and dips, are left out.", "A reflectance is a flat surface's at normal incidence, and the colour is that of its mirror reflection in daylight. They and ε are means over polarisations. The film is free-standing and has that mean ε, and the sunlight is AM1.5G. The sphere is far smaller than the wavelength, and a value for a range is a mean over photon energy. The dip is the lowest clear local minimum from 390 to 750 nm, and its place is only rough.", "The lowest plasmon is taken as the first energy at which ε₁ rises through zero with an ε₂ under 2, or under 5 if that zero is sharp. The strongest peak of energy loss can lie far higher. Over 8 eV ε₁ often grazes zero, so the plasmon can be many eV wide, and another zero could have counted. Its energy hasn't been tested against measurement."], "structure": {"cell": {"a": 3.914, "b": 9.801, "c": 8.359}, "sites": [["Mg", "4c", 0, 0.0569, 0.25], ["Rh", "4c", 0, 0.7646, 0.25], ["In", "8f", 0, 0.3582, 0.054]], "relaxed_in": "r²SCAN", "starting_structure": "a calculated one from the Alexandria database"}, "values": {"unscreened_plasma_energy_of_free_electrons_eV": 4.83, "least_unscreened_plasma_energy_over_polarisations_eV": 3.41, "polarisation_of_plasmon_and_onset": "along c", "lowest_plasmon_eV": 12.46, "interband_onset_eV": null, "reflectance_percent": {"450 nm": 49, "550 nm": 51, "633 nm": 58, "650 nm": 59}, "permittivity_at_633_nm": {"ε1": -3.9, "ε2": 14}, "dip_in_reflectance": {"wavelength_nm": 500, "reflectance_percent": 47}, "interband_ε2": {"0.5 eV": 69, "0.75 eV": 48, "1 eV": 35, "1.25 eV": 28, "1.5 eV": 20, "2 eV": 14, "3 eV": 17, "5 eV": 6.5}, "plasmonic_quality_−ε1/ε2_at_633_nm": 0.27, "colour_CIELAB": {"L*": 77, "a*": 5, "b*": 3, "C*": 6}, "sunlight_absorbed_by_an_opaque_piece_percent": 37, "daylight_through_a_10_nm_film_percent": 31, "width_of_hyperbolic_range_eV": 0.0, "absorption_of_a_small_sphere_in_water_um2_per_um3": {"400 to 700 nm": 17, "700 to 1350 nm": 4.7}, "mean_interband_ε2_from_800_to_2500_nm": 38}, "ground_state": {"method": "r²SCAN", "program": "dft", "energy_above_hull_meV_per_atom": 19, "magnetic_order": "none"}, "notes_on_the_results": {"notes": ["The free electrons' plasma energy is 4.83 eV (5.1 along a, 3.4 along b and 5.7 along c). The plasmon is given for light polarised along c, where the crystal conducts best. That polarisation's ε₁ first rises through zero at 2.51 eV, but with an ε₂ of 9.1 that is too damped to count as a plasmon. The lowest zero that is sharp, or has little loss, is the plasmon at 12.46 eV.", "Up to 8 eV, the mean ε₂ of the transitions between bands has a local peak of 17 at 3.0 eV. For light polarised along c, the ε₂ of the transitions between bands is already over 1 at 0.3 eV, the lowest energy that is looked at, so no onset is given. A clear window, in which it stays under 1 just above the plasmon, is looked for only where the plasmon lies under 5 eV.", "At 633 nm, by axis, ε is −2.5 + 16i along a, −0.21 + 19i along b and −9.0 + 8.4i along c. Depending on the polarisation, it reflects 53% along a, 53% along b and 68% along c, a contrast of 15 points.", "The absorption of a small sphere of it in water has no strong, clear peak between 0.5 and 5 eV, but rises to 85 μm² per μm³ by 5 eV. The sphere's plasmon needs ε₁ near −3.5 and a small ε₂.", "From 1.99 eV to 2.50 eV, ε₁ is negative for one polarisation and positive for another, and that is the widest of several such stretches. But to count as hyperbolic it has to be larger in size than ε₂ in both, and no such range is 0.05 eV wide. Within that stretch it comes nearest at 2.28 eV, where ε is −0.03 + 15i along a, 1.9 + 18i along b and −3.5 + 7.8i along c.", "The remaining notes are on the crystal's structure and ground state.", "Another structure of this formula, one from Alexandria in space group Pnma, lies 15 meV per atom below the crystal."]}, "run_times": {"this_property": ["r²SCAN single point with independent-particle optics (8 atoms, 432 k-points, 57 empty bands): 52 min on 4 vCPUs (AMD EPYC)."]}}